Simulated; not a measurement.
{"material": "amorphous SiO₂/largely crystalline HfO₂ with an oxide layer of 75% V and 25% Y", "family": "dipole layers between amorphous silica and largely crystalline hafnia", "design": {"dopant": "V", "codopant": "Y", "share": 25}, "added_cations_1e14_per_cm2": {"V": 5.44, "Y": 1.81}, "method": "Learned potentials made this structure. NEP89 quenched the two films, and PET-MAD relaxed them, and then, with every mass set to 25 u, melted the middle of the stack at 5000 K, held it at 3200 K for 4.5 ps, cooled it to 1400 K in 9 ps and then to 100 K, and relaxed it. r²SCAN at 500 eV (PAW, Γ point, dipole correction) then relaxed it for up to 12 steps, towards 0.12 eV/Å. Atoms tagged 0 stayed where the potentials put them, and those tagged 2 moved as one body. The undoped stacks' and crystalline oxides' values were calculated beforehand in the DFT code, with the same PAW files. A threshold shift is the vacuum step of a blank, which is the same stack with a layer of HfO₂, less this stack's.", "check_against_measurements": "This method missed its check: for six elements, differences between mean shifts were 0.32 V off, where 0.25 was allowed and predicting no change gives 0.44. That supports a large change's direction, and not its size. The other quantities are unchecked. No measured shift was compared for V. Measured with Y alone, in other stacks: −0.14 V for 0.1 nm of its oxide, and −0.22 V for 0.7 nm (Zheng et al., IEEE Transactions on Electron Devices, 2022).", "limits": "There is no silicon channel, gate metal or fixed charge, and the layer was put at the interface by hand. The potentials have no explicit long-range electrostatics. PET-MAD's energies favour large dipoles more than r²SCAN's do, so it probably exaggerates differences between layers. The slab's free faces can set its gap. The melt's height is fixed by an assumed volume for each oxide, which the added thickness mostly repeats.", "note": "This is one small glass. Its step scatters from glass to glass by 0.6 to 1.2 V, depending on the layer, so only the mean of many is a prediction. A state's shares are as the DFT code divides it among the atoms, and another division would give other shares.", "zero_of_the_shifts": "The blank only adds HfO₂ to HfO₂, which should shift nothing, yet its vacuum step lies 0.26 ± 0.05 V from that of the stack with no layer, for an unknown cause. So the zero of these shifts is unsure by about that much, and those from the blank were mostly more negative than the measured ones.", "threshold_shift_of_all_cells_V": {"mean": -0.318, "standard_error": 0.074, "cells": 126, "mean_from_the_stack_with_no_layer": -0.05}, "r2SCAN": {"vacuum_step_hafnia_less_silica_eV": -2.857, "slab_gap_eV": 1.942, "highest_filled_state_shares": {"O": 0.97, "Si": 0.03, "Hf": 0.0, "V": 0.0, "Y": 0.0}, "lowest_empty_state_shares": {"O": 0.27, "Si": 0.0, "Hf": 0.04, "V": 0.69, "Y": 0.0}, "threshold_shift_V": 1.264, "largest_force_left_eV_per_angstrom": 0.075, "dopants": {"V": {"effective_coordination_number": 3.82, "oxygen_bond_angstrom": 1.729, "share_of_its_oxygens_on_Si": 0.0, "share_of_its_oxygens_on_Hf": 0.7}, "Y": {"effective_coordination_number": 6.18, "oxygen_bond_angstrom": 2.325, "share_of_its_oxygens_on_Si": 0.0, "share_of_its_oxygens_on_Hf": 0.73}}, "Si_O_Si_bridges": 47, "oxygens_on_one_Si": 2, "O_O_bonds": 0}, "structure_from_the_learned_potentials": {"cell_angstrom": [10.5, 10.5, 30.0], "elements": "O O O Si O Si O Si O O O Si Si O Si O Si O O Si O O O Si Si O O O Si Si O Si O Si O Si O Si O Si O O Si O Si O O O O Si O O O O O O O O O O Si O Si O Si O O O O O Si O O O O O Hf O Hf Hf Hf Hf O O O O Hf O O Hf O O Hf O O Hf O O Hf O O O Hf O O O O Hf O Hf Hf O O O Hf O Hf O Hf O Hf O O Hf O O O O O O O O O O Hf Hf O Hf O Hf O O Hf O V O O O O O O O Y V O V O O O O O O V O O V O O V Y", "tags": "00010110010111000001011011011100011010101001101101001010110000110101000111112111221121212222221222112111212122122211121211122221211211212212211211111111111111111111111111", "positions_angstrom": [[5.747, 2.725, 7.723], [1.735, 3.892, 5.754], [0.318, 4.396, 7.901], [6.371, 2.976, 9.166], [6.294, 5.914, 7.583], [4.911, 3.581, 11.56], [1.45, 3.919, 10.349], [0.259, 4.372, 6.274], [9.318, 0.576, 5.493], [7.759, 5.599, 12.222], [5.131, 6.697, 5.487], [9.725, 8.735, 11.308], [0.577, 4.962, 9.451], [1.921, 4.245, 13.084], [8.843, 1.992, 6.153], [10.344, 5.91, 5.87], [7.461, 5.685, 8.685], [9.013, 8.357, 6.133], [1.593, 8.544, 7.857], [6.634, 9.034, 11.13], [6.5, 4.325, 5.532], [5.667, 9.026, 9.825], [10.167, 10.076, 12.13], [5.953, 2.95, 6.134], [1.57, 7.949, 9.356], [6.157, 7.744, 12.03], [3.918, 0.04, 8.72], [9.769, 5.293, 10.426], [9.346, 5.779, 11.963], [4.247, 8.959, 9.076], [9.634, 3.344, 5.663], [9.035, 6.769, 6.335], [1.346, 0.962, 8.525], [1.869, 3.276, 11.802], [6.031, 2.604, 12.251], [6.416, 5.857, 5.954], [0.318, 8.593, 10.122], [2.049, 9.017, 6.374], [6.969, 1.713, 9.978], [10.226, 0.905, 8.556], [6.844, 6.38, 9.997], [4.352, 7.884, 7.826], [3.193, 3.701, 6.483], [1.419, 6.341, 9.298], [6.418, 6.2, 11.567], [0.735, 9.336, 5.517], [3.012, 8.384, 9.99], [5.203, 5.164, 11.95], [9.304, 1.963, 7.722], [7.024, 1.479, 11.606], [8.743, 6.346, 7.907], [9.842, 10.011, 7.829], [9.942, 4.926, 13.168], [4.4, 3.028, 5.57], [8.212, 8.902, 10.718], [3.531, 5.275, 6.964], [5.127, 3.594, 9.963], [3.456, 2.892, 11.742], [7.236, 1.981, 5.818], [2.794, 10.474, 6.482], [9.833, 9.723, 6.229], [7.792, 6.409, 5.379], [10.004, 1.13, 11.667], [8.546, 1.685, 12.181], [3.943, 6.858, 6.59], [9.813, 1.092, 10.07], [7.516, 4.09, 9.002], [9.787, 7.345, 12.146], [2.828, 7.73, 5.776], [3.059, 2.506, 7.605], [2.815, 0.906, 7.834], [6.483, 10.469, 11.887], [8.076, 5.18, 17.864], [7.898, 7.711, 18.638], [1.886, 0.579, 16.18], [0.547, 10.145, 18.394], [0.409, 5.601, 24.19], [0.666, 3.171, 15.685], [0.415, 6.216, 20.549], [0.575, 1.746, 20.275], [2.16, 8.265, 23.086], [7.408, 5.602, 24.19], [5.55, 8.702, 17.561], [3.798, 9.156, 19.666], [7.409, 6.854, 22.607], [9.125, 2.735, 20.99], [9.158, 8.265, 23.088], [5.962, 0.396, 21.036], [7.406, 4.13, 22.802], [5.655, 3.014, 23.092], [0.407, 9.38, 22.803], [9.156, 4.454, 24.618], [7.409, 0.349, 24.196], [7.406, 1.603, 22.615], [7.477, 10.309, 16.329], [0.408, 0.348, 24.197], [5.662, 9.702, 24.618], [2.158, 4.452, 24.62], [2.319, 4.086, 18.941], [9.596, 0.191, 20.721], [7.411, 9.383, 22.799], [5.698, 8.081, 21.056], [8.844, 3.845, 19.295], [5.821, 6.038, 19.652], [5.653, 1.646, 24.569], [2.123, 5.167, 17.274], [2.156, 6.894, 24.558], [0.34, 9.207, 20.12], [5.658, 6.897, 24.56], [3.907, 5.601, 24.188], [0.796, 4.795, 14.571], [3.904, 4.128, 22.8], [9.156, 9.7, 24.621], [9.159, 1.644, 24.569], [4.078, 0.166, 20.918], [1.896, 0.21, 20.542], [7.376, 7.0, 20.495], [2.155, 1.642, 24.571], [9.421, 7.015, 17.275], [5.655, 4.456, 24.614], [7.776, 1.013, 20.512], [9.704, 2.095, 18.652], [4.29, 1.34, 19.192], [2.156, 3.011, 23.095], [0.408, 6.853, 22.605], [3.908, 6.854, 22.605], [2.16, 9.699, 24.616], [5.297, 3.197, 20.955], [9.16, 6.895, 24.562], [8.598, 2.839, 16.412], [1.839, 7.985, 20.933], [0.408, 1.601, 22.613], [7.059, 2.585, 19.168], [2.345, 8.546, 16.711], [9.156, 3.013, 23.094], [3.94, 7.173, 20.185], [3.905, 1.602, 22.613], [5.661, 8.265, 23.086], [8.825, 5.49, 20.522], [3.91, 0.349, 24.196], [3.912, 9.381, 22.802], [9.313, 8.015, 20.988], [0.176, 1.714, 16.83], [0.408, 4.128, 22.803], [5.292, 2.774, 19.381], [1.694, 2.169, 18.38], [4.231, 6.386, 15.807], [9.554, 5.522, 15.838], [7.845, 7.906, 16.307], [3.751, 6.854, 18.246], [8.274, 9.254, 13.895], [6.646, 4.769, 15.743], [5.745, 6.272, 17.43], [7.101, 9.188, 17.671], [0.172, 7.345, 18.88], [8.181, 4.426, 16.216], [2.009, 3.003, 20.889], [10.032, 0.193, 15.553], [0.275, 4.508, 19.265], [1.686, 6.496, 15.185], [4.434, 3.932, 18.474], [2.405, 5.631, 20.284], [1.204, 9.501, 15.604], [7.404, 10.258, 18.962], [1.648, 9.285, 14.127], [8.708, 9.417, 15.39], [10.233, 8.322, 15.997], [0.8, 2.037, 12.064], [2.777, 6.672, 16.526], [2.708, 10.426, 18.102]]}, "structure_after_r2SCAN": {"cell_angstrom": [10.5, 10.5, 30.0], "elements": "O O O Si O Si O Si O O O Si Si O Si O Si O O Si O O O Si Si O O O Si Si O Si O Si O Si O Si O Si O O Si O Si O O O O Si O O O O O O O O O O Si O Si O Si O O O O O Si O O O O O Hf O Hf Hf Hf Hf O O O O Hf O O Hf O O Hf O O Hf O O Hf O O O Hf O O O O Hf O Hf Hf O O O Hf O Hf O Hf O Hf O O Hf O O O O O O O O O O Hf Hf O Hf O Hf O O Hf O V O O O O O O O Y V O V O O O O O O V O O V O O V Y", "tags": "00010110010111000001011011011100011010101001101101001010110000110101000111112111221121212222221222112111212122122211121211122221211211212212211211111111111111111111111111", "positions_angstrom": [[5.747, 2.725, 7.723], [1.735, 3.892, 5.754], [0.318, 4.396, 7.901], [6.368, 2.982, 9.161], [6.294, 5.914, 7.583], [4.891, 3.59, 11.554], [1.393, 3.938, 10.392], [0.259, 4.372, 6.274], [9.318, 0.576, 5.493], [7.726, 5.612, 12.218], [5.131, 6.697, 5.487], [9.71, 8.731, 11.293], [0.556, 4.972, 9.442], [1.885, 4.179, 13.149], [8.843, 1.992, 6.153], [10.344, 5.91, 5.87], [7.461, 5.685, 8.685], [9.013, 8.357, 6.133], [1.593, 8.544, 7.857], [6.618, 9.039, 11.116], [6.5, 4.325, 5.532], [5.663, 9.027, 9.812], [10.127, 10.066, 12.139], [5.953, 2.95, 6.134], [1.569, 7.952, 9.354], [6.131, 7.753, 12.02], [3.918, 0.04, 8.72], [9.722, 5.316, 10.382], [9.306, 5.786, 11.915], [4.24, 8.96, 9.066], [9.634, 3.344, 5.663], [9.035, 6.769, 6.335], [1.346, 0.962, 8.525], [1.837, 3.263, 11.816], [6.008, 2.606, 12.252], [6.416, 5.857, 5.954], [0.317, 8.6, 10.125], [2.049, 9.017, 6.374], [6.96, 1.718, 9.978], [10.226, 0.905, 8.556], [6.832, 6.38, 9.994], [4.352, 7.884, 7.826], [3.193, 3.701, 6.483], [1.412, 6.343, 9.31], [6.388, 6.21, 11.554], [0.735, 9.336, 5.517], [3.01, 8.384, 9.991], [5.178, 5.171, 11.942], [9.304, 1.963, 7.722], [7.002, 1.483, 11.598], [8.743, 6.346, 7.907], [9.842, 10.011, 7.829], [9.906, 4.888, 13.094], [4.4, 3.028, 5.57], [8.196, 8.9, 10.712], [3.531, 5.275, 6.964], [5.123, 3.592, 9.964], [3.43, 2.915, 11.735], [7.236, 1.981, 5.818], [2.794, 10.474, 6.482], [9.833, 9.723, 6.229], [7.792, 6.409, 5.379], [9.978, 1.118, 11.666], [8.523, 1.679, 12.186], [3.943, 6.858, 6.59], [9.806, 1.078, 10.071], [7.516, 4.09, 9.002], [9.764, 7.34, 12.133], [2.828, 7.73, 5.776], [3.059, 2.506, 7.605], [2.815, 0.906, 7.834], [6.46, 10.474, 11.875], [7.932, 5.222, 17.759], [7.615, 7.747, 18.534], [1.666, 0.572, 16.119], [0.312, 10.147, 18.305], [0.166, 5.593, 24.116], [0.48, 3.174, 15.696], [0.179, 6.22, 20.471], [0.344, 1.764, 20.21], [1.918, 8.257, 23.012], [7.165, 5.594, 24.116], [5.3, 8.846, 17.46], [3.557, 9.151, 19.638], [7.167, 6.846, 22.533], [8.88, 2.748, 20.912], [8.916, 8.257, 23.015], [5.737, 0.377, 20.937], [7.164, 4.122, 22.729], [5.413, 3.006, 23.019], [0.165, 9.372, 22.729], [8.914, 4.446, 24.544], [7.167, 0.341, 24.122], [7.164, 1.595, 22.541], [7.252, 10.342, 16.186], [0.166, 0.34, 24.123], [5.42, 9.694, 24.544], [1.916, 4.444, 24.546], [2.086, 4.089, 18.859], [9.357, 0.197, 20.649], [7.168, 9.375, 22.725], [5.471, 8.057, 20.985], [8.616, 3.867, 19.2], [5.619, 6.047, 19.529], [5.411, 1.638, 24.495], [1.918, 5.198, 17.211], [1.914, 6.886, 24.484], [0.099, 9.218, 20.031], [5.416, 6.889, 24.486], [3.664, 5.593, 24.115], [0.684, 4.771, 14.542], [3.662, 4.12, 22.726], [8.914, 9.692, 24.547], [8.917, 1.636, 24.495], [3.841, 0.198, 20.84], [1.652, 0.206, 20.462], [7.151, 7.008, 20.408], [1.913, 1.634, 24.497], [9.175, 7.024, 17.188], [5.413, 4.448, 24.541], [7.554, 1.036, 20.425], [9.466, 2.104, 18.587], [4.049, 1.33, 19.099], [1.914, 3.003, 23.021], [0.165, 6.845, 22.531], [3.666, 6.846, 22.531], [1.918, 9.691, 24.542], [5.047, 3.172, 20.884], [8.918, 6.887, 24.488], [8.363, 2.857, 16.339], [1.571, 7.974, 20.852], [0.165, 1.593, 22.539], [6.824, 2.623, 19.093], [2.117, 8.551, 16.664], [8.914, 3.006, 23.02], [3.722, 7.17, 20.095], [3.663, 1.594, 22.539], [5.418, 8.257, 23.012], [8.588, 5.495, 20.445], [3.668, 0.341, 24.122], [3.67, 9.373, 22.728], [9.068, 8.019, 20.909], [-0.046, 1.697, 16.78], [0.166, 4.12, 22.729], [5.058, 2.763, 19.301], [1.464, 2.165, 18.329], [4.036, 6.426, 15.726], [9.352, 5.555, 15.725], [7.607, 7.947, 16.222], [3.566, 6.892, 18.158], [8.124, 9.216, 13.794], [6.441, 4.841, 15.706], [5.582, 6.399, 17.314], [6.878, 9.257, 17.55], [-0.094, 7.339, 18.797], [7.994, 4.45, 16.09], [1.783, 3.002, 20.835], [9.819, 0.209, 15.447], [0.057, 4.492, 19.215], [1.49, 6.527, 15.121], [4.19, 3.91, 18.415], [2.189, 5.64, 20.189], [0.989, 9.511, 15.54], [7.23, 10.322, 18.833], [1.475, 9.275, 14.079], [8.511, 9.432, 15.294], [10.001, 8.348, 15.93], [0.778, 2.017, 12.074], [2.58, 6.7, 16.452], [2.507, 10.413, 18.022]]}, "run_times": ["melt and quench of 2 cells with the learned potential PET-MAD, 64 runs (170 atoms): 2,615 to 6,395 s each on 4 vCPUs (AMD EPYC, Intel Xeon).", "r²SCAN relaxation, 128 runs (170 atoms): 99 to 728 s each on 16 vCPUs (AMD EPYC, Intel Xeon).", "HSE06 single point, 4 runs (170 atoms): 606 to 1,028 s each on 16 vCPUs (AMD EPYC, Intel Xeon)."]}